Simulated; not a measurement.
{"step": "Ta((CH3)3CN)(N(CH3)2)3(NH)* + H* → Ta((CH3)3CN)(N(CH3)2)2(NH)* + HN(CH3)2*", "face": "ε-TaN(10-11)", "about": "Part of a network of reactions for the thermal atomic layer deposition of TaN on itself. The slab was cut from the crystal at rev-vdW-DF2's lattice (a = 5.210, c = 2.913 Å), and is 9.2 Å thick, with its lowest 58% of atoms held and N outermost. In rev-vdW-DF2 it had the lowest surface energy of 12 endings with the film's own formula, of 4 low-index faces that aren't polar, each in its smallest cell. In rev-vdW-DF2's tests of this slab with Cl, CO and an adatom, a finer k-mesh than the energies' moved an energy of adsorption by up to 0.02 eV (0.7%), a wider cell (where the site was the same) by 0.006 eV (0.3%), and more held layers by 0.03 eV (1.1%), where the percentages are of those energies' mean size. Vibrations are taken on a rigid slab, so by the reduced mass the stretch of a bond to one of its N, other than H's, can be a quarter or more too low. The film is taken to be this form of the crystal, though it may grow in another, or be amorphous.", "method": "Plane-wave PAW DFT in our DFT code. rev-vdW-DF2 made the structures and vibrations, from starts that learned potentials proposed, and r²SCAN+rVV10, optB88-vdW and RPBE are single points on those structures. optB88-vdW is close kin to rev-vdW-DF2, so their agreement shows little, and RPBE has no dispersion, so it binds large fragments too weakly. A star marks what is adsorbed. Each fragment is alone in its cell on a clean face, where a film that grows is crowded and rough. Energies are electronic, with no zero-point energy unless they say so. The slab is Ta84N84, with its lowest 98 atoms held, in a cell of 1.96 nm² by 27.5 Å, with a dipole correction. Its k-mesh is 2×2 shifted for structures and 2×2 shifted for energies, which are extrapolated from a Gaussian smearing of 0.2 eV. Each energy had a search for lower electronic states. rev-vdW-DF2's also tested for a magnet, and the other methods have spin only where it found one. Wavenumbers are with the slab held still, so by the reduced mass the stretch of a bond to one of its atoms is too low, by up to about half where that atom is much the lighter. Reactants and products are each at their lowest found, and apart, from runs that aren't among those timed here. Atoms count as bonded within 1.22 times the sum of their covalent radii plus 0.1 Å, and hollows of different stacking aren't told apart.", "search": "The learned potential PET-MAD began 18 scans and 40 guesses with the bonds half made, and refined the lowest. Another learned potential climbed from 32 copies of the lowest tops. DFT tried 1 of the lowest paths, and a lower one may exist. Moves between sites and conformers are taken to be faster than the step. One calculator jumped between all these structures, which is the likely cause of any warning on its trajectory's energy.", "known_errors": ["Against 15 barriers of small molecules on Ru, Rh, Ir and NiAl, derived from measurements (three are those of functionals that match molecular beams, one of them RPBE), the mean absolute error was 0.41 eV (46% of the mean size) in rev-vdW-DF2, 0.50 (55%) in r²SCAN+rVV10, 0.35 (39%) in optB88-vdW and 0.16 (18%) in RPBE. On average rev-vdW-DF2 put the 7 from the gas 0.56 eV (77%) too low, the 5 splittings on the surface 0.29 eV (31%) too low and the 3 recombinations 0.28 eV (22%) too high. In rev-vdW-DF2, 29 differences between them of over 0.2 eV (0.87 on average) were 58% off, and 86% had the right sign. So rev-vdW-DF2 missed our pass mark (0.2 eV and 25%, with differences under 50% off and 85% right in sign). RPBE met it. Trends between faces are barely tested. No measured case had a halogen, a precursor or a large ligand, or was on Mo or a silicide.", "In all 26 whole reactions that were checked against tabulated enthalpies (of metal halides, carbonyls and RuO₄), all four methods put the way from the gaseous precursor to the film too far uphill, by a mean 1.6 to 1.9 eV a molecule (47% to 57% of the mean size). Their spread doesn't show this error, and how it's shared among the steps is unknown.", "A random 162 steps were searched again on PET-MAD alone, about three times as hard and from another seed. In rev-vdW-DF2 its top was over 0.1 eV lower (about 14% of a typical barrier) in 24, and that much higher in 11. Only 10 of the lower ones were converged saddles that lead to the products, and those were at most 0.5 eV lower.", "As a test of the program alone, VASP made r²SCAN+rVV10 single points on the same structures for 1099 steps of smaller fragments without spin. Its barriers differed from our DFT code's by a mean 0.004 eV (0.6% of their mean size), and by at most 0.03."], "outcome": "The top is a saddle that was converged on DFT's forces, with a negative curvature along its mode. DFT relaxations from its two sides gave the structures before and after it. Those could stop at 0.05 eV/Å, so either may be a shelf and no true minimum.", "top_above_the_reactants_eV": {"rev-vdW-DF2": 2.53, "r²SCAN+rVV10": 2.67, "optB88-vdW": 2.61, "RPBE": 2.5, "range": "0.17 eV, 7% of their mean size (0.14 eV without RPBE)"}, "reaction_energy_eV": {"rev-vdW-DF2": -0.55, "r²SCAN+rVV10": -0.52, "optB88-vdW": -0.54, "RPBE": -1.05, "range": "0.53 eV, 80% of their mean size (0.03 eV without RPBE)", "signs": "agree"}, "rates": {"about": "By transition-state theory, at kT/h over the highest in free energy of the top and the two sides, with no tunnelling, diffusion or count of equivalent paths. Where two fragments meet, a constant is per site, and is to be multiplied by both coverages. The adsorbate's atoms vibrate harmonically on a rigid slab, with imaginary modes and those under 50 cm⁻¹ raised to that, which understates the entropy of what is loosely bound.", "°C": [200, 300, 400], "forward": {"rev-vdW-DF2_zero_point_change_to_the_top_eV": -0.03, "rev-vdW-DF2_prefactor_over_the_top_at_300_°C_per_s": "2.2e+13", "log10_rate_constant_per_s": {"rev-vdW-DF2": [-13.3, -8.6, -5.3], "r²SCAN+rVV10": [-14.8, -9.8, -6.3], "optB88-vdW": [-14.2, -9.3, -5.9], "RPBE": [-13.0, -8.4, -5.1], "range": [1.8, 1.4, 1.2], "range_without_RPBE": [1.5, 1.2, 1.0]}}, "backward": {"rev-vdW-DF2_zero_point_change_to_the_top_eV": -0.17, "rev-vdW-DF2_prefactor_over_the_top_at_300_°C_per_s": "4.6e+11", "log10_rate_constant_per_s": {"rev-vdW-DF2": [-19.3, -13.9, -10.1], "r²SCAN+rVV10": [-20.5, -14.9, -10.9], "optB88-vdW": [-20.1, -14.6, -10.6], "RPBE": [-24.3, -18.0, -13.6], "range": [5.0, 4.1, 3.5], "range_without_RPBE": [1.2, 1.0, 0.8]}}}, "in_rev-vdW-DF2": {"apart": {"Ta((CH3)3CN)(N(CH3)2)3(NH)*": "Ta to 1 N and 2 Ta; N to 1 Ta (×2); N to 2 Ta", "H*": "H to 2 Ta", "Ta((CH3)3CN)(N(CH3)2)2(NH)*": "Ta to 1 N and 2 Ta; H to 1 Ta; N to 1 Ta; N to 2 Ta", "HN(CH3)2*": "N to 1 Ta"}, "along_the_path": {"before": {"eV_against_the_top_on_the_structures_mesh": -0.71, "parting_Ta1–N20_Å": 2.25, "forming_N20–H45_Å": 2.48, "bonded": "Ta to 1 N and 2 Ta; N to 1 Ta (×2); N to 2 Ta; H to 1 N"}, "top": {"eV_against_the_top_on_the_structures_mesh": 0.0, "parting_Ta1–N20_Å": 2.65, "forming_N20–H45_Å": 1.42, "bonded": "Ta to 1 N and 2 Ta; N to 1 Ta (×2); N to 2 Ta; H to 1 N and 1 Ta"}, "after": {"eV_against_the_top_on_the_structures_mesh": -1.01, "parting_Ta1–N20_Å": 3.5, "forming_N20–H45_Å": 1.03, "bonded": "Ta to 1 N and 2 Ta; N to 1 Ta (×2); H to 1 Ta; N to 2 Ta"}}, "at_the_top": {"bonds_to_the_slab_Å": {"Ta1–N(s)": [2.3], "Ta1–Ta(s)": [3.03, 3.34], "N20–Ta(s)": [2.33], "N38–Ta(s)": [2.36], "N43–Ta(s)": [2.11, 2.15], "H45–N(s)": [1.31], "H45–Ta(s)": [2.03]}, "own_bonds_Å": {"C2–C6": 1.54, "C6–C7": 1.54, "C6–C11": 1.54, "Ta1–N15": 1.81, "C6–N15": 1.44, "Ta1–N20": 2.65, "C16–N20": 1.48, "N20–C21": 1.48, "Ta1–N29": 2.03, "C25–N29": 1.46, "N29–C30": 1.46, "Ta1–N38": 2.16, "C34–N38": 1.47, "N38–C39": 1.47, "Ta1–N43": 2.19}, "bader_charge_e": -0.7, "bader_charges_e": {"Ta1": 2.4, "C2": 0.01, "C6": 0.41, "C7": 0.03, "C11": 0.03, "N15": -1.17, "C16": 0.28, "N20": -1.14, "C21": 0.31, "C25": 0.31, "N29": -1.12, "C30": 0.33, "C34": 0.23, "N38": -1.15, "C39": 0.26, "N43": -1.44}, "work_function_eV": {"clean": 4.27, "with_it": 3.6}, "d_band_centre_of_the_bonded_atoms_when_clean_eV": 0.94, "largest_move_of_a_slab_atom_Å": 0.11, "wavenumbers_cm-1": "1354i 35 45 52 63 65 77 83 92 112 114 128 171 184 198 200 205 213 225 227 231 235 249 252 254 258 264 273 282 287 298 316 320 322 335 358 364 372 384 420 470 488 507 524 531 539 564 587 636 785 801 888 889 891 899 926 955 1008 1010 1010 1023 1025 1042 1050 1062 1093 1097 1115 1115 1116 1121 1123 1190 1190 1194 1203 1212 1218 1235 1330 1334 1337 1366 1367 1374 1378 1399 1405 1408 1415 1418 1422 1425 1427 1431 1432 1438 1439 1440 1441 1449 1451 1453 1461 1466 1474 1582 2532 2824 2853 2862 2884 2887 2896 2913 2918 2919 2926 2939 2944 2954 2957 2959 2974 2981 2983 2994 3003 3006 3010 3011 3018 3021 3062 3356", "structure_Å": "Ta1 0.00 0.00 2.09; C2 1.90 -3.09 3.55; H3 1.00 -3.64 3.24; H4 2.49 -3.76 4.19; H5 2.49 -2.84 2.66; C6 1.51 -1.80 4.31; C7 2.80 -1.13 4.82; H8 2.57 -0.16 5.30; H9 3.50 -0.95 3.99; H10 3.30 -1.76 5.56; C11 0.63 -2.16 5.52; H12 -0.31 -2.63 5.20; H13 1.15 -2.87 6.19; H14 0.39 -1.26 6.11; N15 0.80 -0.91 3.43; C16 -3.27 -0.94 2.21; H17 -4.14 -1.63 2.17; H18 -3.09 -0.69 3.27; H19 -3.52 -0.02 1.67; N20 -2.07 -1.58 1.62; C21 -1.79 -2.81 2.40; H22 -0.92 -3.34 1.98; H23 -1.57 -2.55 3.45; H24 -2.64 -3.50 2.35; C25 -2.14 2.21 2.69; H26 -1.87 3.23 3.02; H27 -2.19 2.20 1.59; H28 -3.16 2.01 3.08; N29 -1.18 1.24 3.19; C30 -1.21 1.26 4.65; H31 -1.01 2.28 5.03; H32 -0.46 0.58 5.06; H33 -2.21 0.98 5.03; C34 1.20 2.78 1.83; H35 1.28 2.99 2.92; H36 0.16 3.00 1.53; H37 1.94 3.48 1.32; N38 1.54 1.39 1.51; C39 2.90 1.08 1.98; H40 3.63 1.82 1.59; H41 3.17 0.05 1.70; H42 2.96 1.13 3.08; N43 0.54 -1.53 0.61; H44 0.66 -2.36 1.19; H45 -2.69 -2.10 0.45; Ta(s) 1.18 1.16 -0.81; Ta(s) -1.21 -1.06 -0.47; N(s) -0.69 0.83 0.06; Ta(s) 1.58 -2.04 -1.19; N(s) -3.12 -2.10 -0.79"}}, "notes": ["Whatever has over nine atoms other than H is in a wider cell than the rest. Each energy is taken against its own cell's clean slab."], "run_times": ["a search for a fragment's poses with the learned potential PET-MAD (212 atoms): 3,004 s on 16 vCPUs (AMD EPYC).", "a search for a step's saddles with the learned potential PET-MAD (213 atoms): 4,514 s on 16 vCPUs (AMD EPYC).", "rev-vdW-DF2 search for a saddle and its ends in our DFT code, with the learned potential PET-MAD choosing the steps (213 atoms): 3,888 s on 16 vCPUs (AMD EPYC).", "rev-vdW-DF2 relaxation of a slab in our DFT code (168 atoms): 202 s on 16 vCPUs (Intel Xeon).", "a run of our DFT code that needed more memory, 2 runs (168 to 213 atoms): 312 to 784 s each on 16 vCPUs (AMD EPYC, Intel Xeon).", "rev-vdW-DF2 single point on a slab in our DFT code, with a search for lower electronic states, 2 runs (168 to 213 atoms): 890 to 4,866 s each on 32 vCPUs (AMD EPYC, Intel Xeon).", "r²SCAN+rVV10 single point on a slab in our DFT code, with a search for lower electronic states, 2 runs (168 to 213 atoms): 907 to 1,000 s each on 16 vCPUs (Intel Xeon).", "optB88-vdW single point on a slab in our DFT code, with a search for lower electronic states, 2 runs (168 to 213 atoms): 496 to 840 s each on 16 vCPUs (Intel Xeon).", "RPBE single point on a slab in our DFT code, with a search for lower electronic states, 2 runs (168 to 213 atoms): 196 to 431 s each on 16 vCPUs (AMD EPYC, Intel Xeon).", "rev-vdW-DF2 single point on a slab in our DFT code, with a search for lower electronic states (168 atoms): 192 s on 16 vCPUs (AMD EPYC).", "searches for saddles and their ends with a learned potential, and not DFT (213 atoms): 35 s on one shared H100.", "rev-vdW-DF2 force constants of an adsorbate by finite differences in our DFT code, 8 runs (213 atoms): 3,936 to 8,042 s each on 16 vCPUs (AMD EPYC, Intel Xeon)."]}